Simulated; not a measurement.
{"formula": "TlSnCl3", "space_group": "Cmcm", "property": "relaxed structure and formation energy", "method": {"name": "r²SCAN+rVV10", "program": "our DFT code"}, "notes": ["A learned potential took the relaxation's first steps, and DFT finished it. No distortion of lower symmetry was looked for, except any that an order of spins or orbitals brings, so the crystal may be unstable against one.", "The values with spin–orbit coupling rest on a further run, with no atom moved. All the others leave it out. In our tests on six compounds, our DFT code and VASP differed by 0.01 eV per atom on average in the coupling's effect on the formation energy.", "The hull is built from a list of measured and predicted phases of these elements, in the same method. Most of those were relaxed by a learned potential and then loosely by DFT, which in a few left the potential's cell as it was.", "Without spin–orbit coupling, which lowers free atoms of Tl, Pb, Bi and Po, the cohesive energy is too high.", "A label such as Cl1 counts that element's sites, in the structure's order.", "The formation energy is relative to hcp Tl, grey Sn and Cl₂ molecules.", "Without spin–orbit coupling, the gap in r²SCAN+rVV10 of a halide of Tl or Pb is typically about 10% too narrow.", "With spin–orbit coupling a gap in r²SCAN+rVV10 is usually too narrow, so it needn't be nearer the real one than the gap without."], "structure": {"cell": {"a": 4.185, "b": 13.052, "c": 10.615}, "sites": [["Tl", "4c", 0, 0.2497, 0.25], ["Sn", "4a", 0, 0, 0], ["Cl", "4c", 0, 0.932, 0.25], ["Cl", "8f", 0, 0.3581, 0.5519]], "relaxed_in": "r²SCAN+rVV10", "before_relaxation": {"source": "a calculated one from the Open Quantum Materials Database", "space_group": "Cmcm", "cell": {"a": 4.209, "b": 13.762, "c": 10.616}, "sites": [["Tl", "4c", 0, 0.253, 0.25], ["Sn", "4a", 0, 0, 0], ["Cl", "4c", 0, 0.9273, 0.25], ["Cl", "8f", 0, 0.364, 0.5544]]}}, "values": {"formation_energy_eV_per_atom": -1.203, "energy_above_hull_meV_per_atom": 33, "cohesive_energy_eV_per_atom": 3.15, "band_gap_eV": 2.09, "gap_is_direct": false, "least_direct_gap_eV": 2.38, "density_g_per_cm3": 4.92, "volume_Å3_per_atom": 28.99, "magnetic_order": "none", "formation_energy_with_spin_orbit_eV_per_atom": -1.159, "band_gap_with_spin_orbit_eV": 1.98, "least_direct_gap_with_spin_orbit_eV": 2.27, "dimensions_of_bonding": 3, "is_polar": false, "nearest_neighbours_Å": {"Sn–Cl": 2.8, "Tl–Cl": 3.17}, "neighbours": {"Tl": "8 Cl (2 at 3.17, 4 at 3.28 and 2 at 3.50 Å) [1 more Cl at 4.15 Å]", "Sn": "6 Cl (2 at 2.80 and 4 at 2.85 Å) [SnCl₆ octahedron, angles 85 to 95°]", "Cl1": "2 Sn at 2.80 Å (143° apart) and 2 Tl at 3.17 Å", "Cl2": "2 Sn at 2.85 Å (95° apart) and 3 Tl (2 at 3.28 and 1 at 3.50 Å)"}, "lowest_mixture_of_other_formulas": [{"formula": "TlSn2Cl5", "space_group": "I4/mcm", "share_of_atoms": 0.64, "formation_energy_eV_per_atom": -1.239, "structure_is_by_analogy": true}, {"formula": "Tl3SnCl5", "space_group": "P4_1", "share_of_atoms": 0.36, "formation_energy_eV_per_atom": -1.229, "structure_is_by_analogy": true}], "energy_above_that_mixture_meV_per_atom": 33}, "notes_on_the_results": {"notes": ["Through its 8 Cl, Tl shares faces with 2 Tl, edges with 4 Tl and 6 Sn, and corners with 4 Sn. Through its 6 Cl, Sn shares edges with 6 Tl and 2 Sn, and corners with 4 Tl and 2 Sn (Sn–Cl–Sn 143°).", "Another structure of this formula, one built by analogy with a form of CsSnCl₃, in space group P2_1/c, lies 23 meV per atom below the crystal. That structure has a formation energy of −1.225 eV per atom and 29.3 Å³ per atom, and is listed with 20 atoms in its primitive cell. On its own mesh of k-points, that structure's gap is 3.1 eV in r²SCAN+rVV10.", "The relaxed crystal is itself among the listed phases, one built by analogy with a form of TlSnI₃.", "No moments survive from a start with parallel spins.", "The band gap is indirect, from a point near k = (0.28, 0, 0) to the zone-boundary point k = (0, 1, 0). The least direct gap lies at the zone-boundary point k = (0, 1, 0). Here k is in the reciprocal axes of the conventional cell."], "on_the_method": {"known_error": "On compounds with a large volume per atom in our tests, it missed measured formation enthalpies by 0.06 eV per atom and volumes by 1.7% on average. Its competing phases and elements may have used any of our builds. Put on one zero, their energies agreed within 0.13 meV per atom in nine of ten, but about one magnetic run in fifty ended in another state."}}, "run_times": {"relaxation_and_ground_state": ["The learned potential PET-MAD, first guess at the structure, which DFT may not use (10 atoms): 8 s on 4 vCPUs (Intel Xeon).", "Our DFT code, r²SCAN+rVV10 single point, 2 runs (10 atoms): 9 s (24 k-points) and 35 s (48 k-points, spin-polarised) on 4 vCPUs (Intel Xeon).", "Our DFT code, r²SCAN+rVV10 relaxation, 2 runs (10 atoms): 4 s (144 k-points, 2 steps) and 10 s (48 k-points, 7 steps) on 16 vCPUs (Intel Xeon).", "Our DFT code, r²SCAN+rVV10 single point with band energies (10 atoms, 48 k-points, bands at 51 k-points): 9 s on 16 vCPUs (Intel Xeon).", "Our DFT code, r²SCAN+rVV10 single point with band energies, 2 runs (10 atoms, 48 k-points): 10 s (bands at 12 k-points) and 13 s (bands at 11 k-points) on 4 vCPUs (Intel Xeon).", "Our DFT code, r²SCAN+rVV10+SOC single point with band energies, 2 runs (10 atoms, 24 k-points): 11 s (bands at 11 k-points) and 11 s (with a search for the band edges over many further k-points) on 16 vCPUs (Intel Xeon).", "Together these used 17 vCPU-minutes."]}}